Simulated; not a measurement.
{"material": "amorphous La₀.₈Zr₀.₂O₁.₁₆N₀.₂₉ on 4H-SiC", "family": "amorphous insulators on GaN and silicon carbide", "design": {"channel": "4H-SiC", "host": "La", "guest": "Zr", "share": 0.2, "nitrogen": 0.2}, "what": "one periodic stack of partly crystallised La₀.₈Zr₀.₂O₁.₁₆N₀.₂₉ and 4H-SiC(0001), with two interfaces", "formula": "La28Zr7C120H24N12O50Si120", "method": "Quenched from the melt with the learned potential PET-MAD, and partly relaxed in r²SCAN with the channel's inner planes held. The barriers use this stack's line-up, HSE06 edges for the channel, and dielectric-dependent PBE0 edges for the vibrating glass. The channel is two mirrored halves, whose backs are capped with hydrogen and face each other across a gap.", "check_against_measurements": {"summary": "Barriers for holes were compared with 18 photoemission values from three groups, mostly of simple oxides on GaN. A change of insulator within one group's values was 0.63 eV off, against 1.03 eV for predicting no change, but among the metal oxides alone it was hardly better than predicting no change. Barriers for electrons failed the same check (1.6 eV off, no better than no change), and oxynitrides, the interface's own dipole and the other properties are unchecked.", "properties": {"barrier for holes": {"bar": "missed, with an error in a change of 0.63 eV, where 0.5 was allowed and predicting no change gives 1.03", "least_change_taken_as_resolved": "0.65 eV"}}, "failed": {"barrier for electrons": "an error in a change of 1.63 eV, against a bar of 0.50 and 1.60 for predicting no change"}}, "known_limit": "Against 12 measured cases on GaN and SiC, ten of this method's conduction edges were within about 0.8 eV, as often high as low. MgO's was about 3 eV too low, and that of an oxide of Al and Ti 1.5 eV too high. So a change in the barrier for electrons between insulators was no better than predicting none.", "caveats": ["By our own rule, a cell is partly crystallised if its cations' strongest Bragg peak is over half a perfect crystal's. Glassy ones have 0.15 to 0.4 of it, and some lie between.", "The hybrid's gaps of these glasses can miss those of real films by about 2 eV either way. Silica's is 9.9 eV against a measured 8.9 (Afanas'ev and Stesmans, 2000), and MgO's barriers on GaN are 2.3 eV for holes and 0.1 for electrons, against a measured 1.2 and 2.8 (Supardan and colleagues, 2019)."], "caution": "Some of these results are doubtful; see the notes after them.", "quench_ps": 13.8, "partly_crystallised": true, "strongest_bragg_peak_of_the_cations": 0.63, "barriers_ev": {"electrons": 0.159, "holes": 0.258}, "r2scan_gap_at_one_k_point_ev": 0.963, "largest_force_left_ev_angstrom": 0.125, "structure_from_learned_potential": {"lattice_angstrom": [[9.228, 5.328, 0.0], [-9.228, 5.328, 0.0], [0.0, 0.0, 45.835]], "sites_fractional": [["Si", 0.9988, 0.4988, 0.5978], ["Si", 0.1577, 0.8277, 0.5974], ["Si", 0.9971, 0.9977, 0.5926], ["Si", 0.164, 0.3306, 0.5976], ["Si", 0.3336, 0.6676, 0.5993], ["Si", 0.3267, 0.1613, 0.5983], ["Si", 0.4948, 0.4947, 0.6001], ["Si", 0.6646, 0.8395, 0.5978], ["Si", 0.4936, 0.997, 0.5984], ["Si", 0.6641, 0.332, 0.6024], ["Si", 0.826, 0.6726, 0.5979], ["Si", 0.8376, 0.168, 0.5988], ["C", 0.166, 0.6652, 0.5843], ["C", 0.3271, 0.9967, 0.5844], ["C", 0.1658, 0.1661, 0.5831], ["C", 0.3317, 0.4988, 0.5852], ["C", 0.4968, 0.8335, 0.584], ["C", 0.4971, 0.3297, 0.5859], ["C", 0.6578, 0.666, 0.5848], ["C", 0.8314, 0.001, 0.583], ["C", 0.6664, 0.1667, 0.5863], ["C", 0.8293, 0.5014, 0.5862], ["C", 0.995, 0.8304, 0.5825], ["C", 0.9994, 0.3332, 0.5837], ["Si", 0.167, 0.6664, 0.5432], ["Si", 0.3325, 0.9996, 0.5432], ["Si", 0.1669, 0.1667, 0.5423], ["Si", 0.3335, 0.5002, 0.5436], ["Si", 0.4992, 0.8331, 0.5431], ["Si", 0.5, 0.3328, 0.544], ["Si", 0.6643, 0.666, 0.5434], ["Si", 0.8328, 0.0002, 0.5423], ["Si", 0.6668, 0.1673, 0.5441], ["Si", 0.8319, 0.4997, 0.544], ["Si", 0.9991, 0.8325, 0.542], ["Si", 0.9998, 0.3334, 0.5429], ["C", 0.1667, 0.5, 0.5293], ["C", 0.3333, 0.8333, 0.5293], ["C", 0.1667, 1.0, 0.5293], ["C", 0.3333, 0.3333, 0.5293], ["C", 0.5, 0.6667, 0.5293], ["C", 0.5, 0.1667, 0.5293], ["C", 0.6667, 0.5, 0.5293], ["C", 0.8333, 0.8333, 0.5293], ["C", 0.6667, 1.0, 0.5293], ["C", 0.8333, 0.3333, 0.5293], ["C", 0.0, 0.6667, 0.5293], ["C", 0.0, 0.1667, 0.5293], ["Si", 0.1667, 0.5, 0.488], ["Si", 0.3333, 0.8333, 0.488], ["Si", 0.1667, 1.0, 0.488], ["Si", 0.3333, 0.3333, 0.488], ["Si", 0.5, 0.6667, 0.488], ["Si", 0.5, 0.1667, 0.488], ["Si", 0.6667, 0.5, 0.488], ["Si", 0.8333, 0.8333, 0.488], ["Si", 0.6667, 1.0, 0.488], ["Si", 0.8333, 0.3333, 0.488], ["Si", 0.0, 0.6667, 0.488], ["Si", 0.0, 0.1667, 0.488], ["C", 0.1667, 0.6667, 0.4743], ["C", 0.3333, 0.0, 0.4743], ["C", 0.1667, 0.1667, 0.4743], ["C", 0.3333, 0.5, 0.4743], ["C", 0.5, 0.8333, 0.4743], ["C", 0.5, 0.3333, 0.4743], ["C", 0.6667, 0.6667, 0.4743], ["C", 0.8333, 0.0, 0.4743], ["C", 0.6667, 0.1667, 0.4743], ["C", 0.8333, 0.5, 0.4743], ["C", 0.0, 0.8333, 0.4743], ["C", 0.0, 0.3333, 0.4743], ["Si", 0.1667, 0.6667, 0.4331], ["Si", 0.3333, 0.0, 0.4331], ["Si", 0.1667, 0.1667, 0.4331], ["Si", 0.3333, 0.5, 0.4331], ["Si", 0.5, 0.8333, 0.4331], ["Si", 0.5, 0.3333, 0.4331], ["Si", 0.6667, 0.6667, 0.4331], ["Si", 0.8333, 0.0, 0.4331], ["Si", 0.6667, 0.1667, 0.4331], ["Si", 0.8333, 0.5, 0.4331], ["Si", 0.0, 0.8333, 0.4331], ["Si", 0.0, 0.3333, 0.4331], ["C", 1.0, 0.5, 0.4195], ["C", 0.1667, 0.8333, 0.4195], ["C", 0.0, 0.0, 0.4195], ["C", 0.1667, 0.3333, 0.4195], ["C", 0.3333, 0.6667, 0.4195], ["C", 0.3333, 0.1667, 0.4195], ["C", 0.5, 0.5, 0.4195], ["C", 0.6667, 0.8333, 0.4195], ["C", 0.5, 1.0, 0.4195], ["C", 0.6667, 0.3333, 0.4195], ["C", 0.8333, 0.6667, 0.4195], ["C", 0.8333, 0.1667, 0.4195], ["Si", 1.0, 0.5, 0.3782], ["Si", 0.1667, 0.8333, 0.3782], ["Si", 0.0, 0.0, 0.3782], ["Si", 0.1667, 0.3333, 0.3782], ["Si", 0.3333, 0.6667, 0.3782], ["Si", 0.3333, 0.1667, 0.3782], ["Si", 0.5, 0.5, 0.3782], ["Si", 0.6667, 0.8333, 0.3782], ["Si", 0.5, 1.0, 0.3782], ["Si", 0.6667, 0.3333, 0.3782], ["Si", 0.8333, 0.6667, 0.3782], ["Si", 0.8333, 0.1667, 0.3782], ["C", 0.1667, 0.6667, 0.3644], ["C", 0.3333, 0.0, 0.3644], ["C", 0.1667, 0.1667, 0.3644], ["C", 0.3333, 0.5, 0.3644], ["C", 0.5, 0.8333, 0.3644], ["C", 0.5, 0.3333, 0.3644], ["C", 0.6667, 0.6667, 0.3644], ["C", 0.8333, 0.0, 0.3644], ["C", 0.6667, 0.1667, 0.3644], ["C", 0.8333, 0.5, 0.3644], ["C", 0.0, 0.8333, 0.3644], ["C", 0.0, 0.3333, 0.3644], ["H", 0.1667, 0.6667, 0.3411], ["H", 0.3333, 0.0, 0.3411], ["H", 0.1667, 0.1667, 0.3411], ["H", 0.3333, 0.5, 0.3411], ["H", 0.5, 0.8333, 0.3411], ["H", 0.5, 0.3333, 0.3411], ["H", 0.6667, 0.6667, 0.3411], ["H", 0.8333, 0.0, 0.3411], ["H", 0.6667, 0.1667, 0.3411], ["H", 0.8333, 0.5, 0.3411], ["H", 0.0, 0.8333, 0.3411], ["H", 0.0, 0.3333, 0.3411], ["Si", 0.004, 0.4997, 0.0085], ["Si", 0.1737, 0.8452, 0.9974], ["Si", 0.0022, 0.0056, 0.9972], ["Si", 0.1682, 0.3465, 0.9966], ["Si", 0.3425, 0.672, 0.9988], ["Si", 0.34, 0.1746, 0.9988], ["Si", 0.5145, 0.5049, 0.9952], ["Si", 0.6712, 0.8384, 0.9977], ["Si", 0.5027, 0.01, 0.0012], ["Si", 0.6692, 0.3339, 0.0055], ["Si", 0.8437, 0.6686, 0.9987], ["Si", 0.8298, 0.1688, 0.0006], ["C", 0.1709, 0.6707, 0.0124], ["C", 0.3354, 0.0063, 0.0143], ["C", 0.1695, 0.1745, 0.0112], ["C", 0.3421, 0.505, 0.0118], ["C", 0.5047, 0.8396, 0.0131], ["C", 0.5036, 0.3388, 0.0142], ["C", 0.6754, 0.6719, 0.0118], ["C", 0.8358, 0.0036, 0.0128], ["C", 0.6688, 0.1687, 0.0165], ["C", 0.8377, 0.5029, 0.0152], ["C", 0.0046, 0.8389, 0.0125], ["C", 1.0, 0.332, 0.0151], ["Si", 0.1682, 0.6682, 0.0551], ["Si", 0.3329, 0.0012, 0.0548], ["Si", 0.1672, 0.1682, 0.0534], ["Si", 0.3359, 0.5005, 0.0535], ["Si", 0.5012, 0.834, 0.0544], ["Si", 0.5, 0.3342, 0.055], ["Si", 0.6679, 0.6678, 0.0536], ["Si", 0.8336, 0.9998, 0.0542], ["Si", 0.6665, 0.1665, 0.0564], ["Si", 0.833, 0.5004, 0.0564], ["Si", 0.0008, 0.8353, 0.0539], ["Si", 0.0003, 0.332, 0.0559], ["C", 0.1667, 0.5, 0.0685], ["C", 0.3333, 0.8333, 0.0685], ["C", 0.1667, 1.0, 0.0685], ["C", 0.3333, 0.3333, 0.0685], ["C", 0.5, 0.6667, 0.0685], ["C", 0.5, 0.1667, 0.0685], ["C", 0.6667, 0.5, 0.0685], ["C", 0.8333, 0.8333, 0.0685], ["C", 0.6667, 1.0, 0.0685], ["C", 0.8333, 0.3333, 0.0685], ["C", 0.0, 0.6667, 0.0685], ["C", 0.0, 0.1667, 0.0685], ["Si", 0.1667, 0.5, 0.1099], ["Si", 0.3333, 0.8333, 0.1099], ["Si", 0.1667, 1.0, 0.1099], ["Si", 0.3333, 0.3333, 0.1099], ["Si", 0.5, 0.6667, 0.1099], ["Si", 0.5, 0.1667, 0.1099], ["Si", 0.6667, 0.5, 0.1099], ["Si", 0.8333, 0.8333, 0.1099], ["Si", 0.6667, 1.0, 0.1099], ["Si", 0.8333, 0.3333, 0.1099], ["Si", 0.0, 0.6667, 0.1099], ["Si", 0.0, 0.1667, 0.1099], ["C", 0.1667, 0.6667, 0.1236], ["C", 0.3333, 0.0, 0.1236], ["C", 0.1667, 0.1667, 0.1236], ["C", 0.3333, 0.5, 0.1236], ["C", 0.5, 0.8333, 0.1236], ["C", 0.5, 0.3333, 0.1236], ["C", 0.6667, 0.6667, 0.1236], ["C", 0.8333, 0.0, 0.1236], ["C", 0.6667, 0.1667, 0.1236], ["C", 0.8333, 0.5, 0.1236], ["C", 0.0, 0.8333, 0.1236], ["C", 0.0, 0.3333, 0.1236], ["Si", 0.1667, 0.6667, 0.1648], ["Si", 0.3333, 0.0, 0.1648], ["Si", 0.1667, 0.1667, 0.1648], ["Si", 0.3333, 0.5, 0.1648], ["Si", 0.5, 0.8333, 0.1648], ["Si", 0.5, 0.3333, 0.1648], ["Si", 0.6667, 0.6667, 0.1648], ["Si", 0.8333, 0.0, 0.1648], ["Si", 0.6667, 0.1667, 0.1648], ["Si", 0.8333, 0.5, 0.1648], ["Si", 0.0, 0.8333, 0.1648], ["Si", 0.0, 0.3333, 0.1648], ["C", 1.0, 0.5, 0.1784], ["C", 0.1667, 0.8333, 0.1784], ["C", 0.0, 0.0, 0.1784], ["C", 0.1667, 0.3333, 0.1784], ["C", 0.3333, 0.6667, 0.1784], ["C", 0.3333, 0.1667, 0.1784], ["C", 0.5, 0.5, 0.1784], ["C", 0.6667, 0.8333, 0.1784], ["C", 0.5, 1.0, 0.1784], ["C", 0.6667, 0.3333, 0.1784], ["C", 0.8333, 0.6667, 0.1784], ["C", 0.8333, 0.1667, 0.1784], ["Si", 1.0, 0.5, 0.2197], ["Si", 0.1667, 0.8333, 0.2197], ["Si", 0.0, 0.0, 0.2197], ["Si", 0.1667, 0.3333, 0.2197], ["Si", 0.3333, 0.6667, 0.2197], ["Si", 0.3333, 0.1667, 0.2197], ["Si", 0.5, 0.5, 0.2197], ["Si", 0.6667, 0.8333, 0.2197], ["Si", 0.5, 1.0, 0.2197], ["Si", 0.6667, 0.3333, 0.2197], ["Si", 0.8333, 0.6667, 0.2197], ["Si", 0.8333, 0.1667, 0.2197], ["C", 0.1667, 0.6667, 0.2335], ["C", 0.3333, 0.0, 0.2335], ["C", 0.1667, 0.1667, 0.2335], ["C", 0.3333, 0.5, 0.2335], ["C", 0.5, 0.8333, 0.2335], ["C", 0.5, 0.3333, 0.2335], ["C", 0.6667, 0.6667, 0.2335], ["C", 0.8333, 0.0, 0.2335], ["C", 0.6667, 0.1667, 0.2335], ["C", 0.8333, 0.5, 0.2335], ["C", 0.0, 0.8333, 0.2335], ["C", 0.0, 0.3333, 0.2335], ["H", 0.1667, 0.6667, 0.2568], ["H", 0.3333, 0.0, 0.2568], ["H", 0.1667, 0.1667, 0.2568], ["H", 0.3333, 0.5, 0.2568], ["H", 0.5, 0.8333, 0.2568], ["H", 0.5, 0.3333, 0.2568], ["H", 0.6667, 0.6667, 0.2568], ["H", 0.8333, 0.0, 0.2568], ["H", 0.6667, 0.1667, 0.2568], ["H", 0.8333, 0.5, 0.2568], ["H", 0.0, 0.8333, 0.2568], ["H", 0.0, 0.3333, 0.2568], ["La", 0.1682, 0.4842, 0.6662], ["O", 0.1191, 0.152, 0.7477], ["O", 0.0092, 0.8733, 0.7789], ["La", 0.6054, 0.8358, 0.796], ["O", 0.5662, 0.9536, 0.8418], ["O", 0.5159, 0.0422, 0.9667], ["Zr", 0.2708, 0.3456, 0.7234], ["N", 0.6114, 0.7496, 0.8895], ["La", 0.7938, 0.9772, 0.8633], ["La", 0.9675, 0.2054, 0.93], ["O", 0.8203, 0.7005, 0.6326], ["N", 0.1838, 0.8499, 0.961], ["O", 0.8533, 0.994, 0.6965], ["N", 0.173, 0.3051, 0.8093], ["La", 0.7778, 0.7384, 0.928], ["O", 0.6684, 0.841, 0.9618], ["La", 0.496, 0.1373, 0.8616], ["O", 0.1181, 0.4343, 0.7412], ["Zr", 0.0327, 0.574, 0.7362], ["Zr", 0.0513, 0.8647, 0.8659], ["La", 0.2518, 0.8706, 0.7938], ["O", 0.2803, 0.1038, 0.7971], ["N", 0.247, 0.0178, 0.8746], ["O", 0.9422, 0.215, 0.8767], ["La", 0.8715, 0.5691, 0.6632], ["O", 0.9864, 0.4775, 0.7863], ["N", 0.3344, 0.6773, 0.8036], ["O", 0.5518, 0.121, 0.9076], ["La", 0.8828, 0.4666, 0.8771], ["La", 0.7657, 0.2598, 0.7958], ["O", 0.3402, 0.6686, 0.6351], ["O", 0.1167, 0.9556, 0.6894], ["O", 0.8769, 0.6247, 0.7461], ["La", 0.9079, 0.1678, 0.7314], ["N", 0.4465, 0.3366, 0.7071], ["O", 0.1307, 0.8149, 0.6322], ["O", 0.8592, 0.0795, 0.7836], ["O", 0.4979, 0.8634, 0.6921], ["La", 0.8592, 0.6426, 0.7997], ["O", 0.4773, 0.9878, 0.6335], ["O", 0.7539, 0.6647, 0.695], ["N", 0.5399, 0.5007, 0.9586], ["O", 0.3464, 0.6847, 0.9634], ["Zr", 0.4716, 0.2848, 0.6625], ["O", 0.2903, 0.7012, 0.9063], ["La", 0.2791, 0.8788, 0.6704], ["La", 0.3535, 0.4902, 0.9304], ["O", 0.9987, 0.9971, 0.8362], ["O", 0.8773, 0.3984, 0.9221], ["La", 0.669, 0.0887, 0.667], ["O", 0.8115, 0.1764, 0.9661], ["Zr", 0.5747, 0.5572, 0.8656], ["La", 0.9567, 0.8664, 0.7252], ["O", 0.9971, 0.0067, 0.9614], ["La", 0.6252, 0.5395, 0.7362], ["La", 0.4389, 0.3591, 0.8011], ["Zr", 0.0675, 0.0876, 0.793], ["O", 0.1597, 0.3123, 0.6327], ["O", 0.4513, 0.331, 0.8514], ["O", 0.73, 0.3245, 0.8392], ["O", 0.3688, 0.5518, 0.7009], ["N", 0.0744, 0.6191, 0.6941], ["O", 0.3698, 0.4691, 0.7608], ["O", 0.3558, 0.501, 0.8711], ["O", 0.3086, 0.1529, 0.6346], ["O", 0.0013, 0.7063, 0.8978], ["La", 0.0949, 0.6282, 0.9407], ["O", 0.4683, 0.1156, 0.6843], ["N", 0.6553, 0.6445, 0.8248], ["O", 0.6748, 0.8682, 0.6329], ["O", 0.3622, 0.1893, 0.9636], ["O", 0.2024, 0.7607, 0.7486], ["O", 0.4908, 0.4819, 0.6364], ["La", 0.5151, 0.1618, 0.7353], ["O", 0.7441, 0.2325, 0.7173], ["N", 0.145, 0.3786, 0.9614], ["O", 0.6351, 0.76, 0.7507], ["La", 0.4152, 0.7395, 0.7336], ["O", 0.5047, 0.9774, 0.7694], ["Zr", 0.1912, 0.4768, 0.7868], ["La", 0.1887, 0.2428, 0.8627], ["La", 0.0325, 0.0747, 0.6584], ["O", 0.0529, 0.7314, 0.8326], ["O", 0.8624, 0.6425, 0.9642], ["La", 0.5016, 0.8897, 0.9323], ["O", 0.0015, 0.4938, 0.6331], ["O", 0.9444, 0.9365, 0.8962], ["O", 0.6862, 0.4988, 0.895], ["O", 0.1064, 0.2681, 0.6931], ["O", 0.2056, 0.2516, 0.9125], ["N", 0.6246, 0.3516, 0.7721], ["La", 0.6246, 0.3169, 0.9405], ["La", 0.1975, 0.0308, 0.9296], ["N", 0.6581, 0.3305, 0.6407], ["La", 0.372, 0.7149, 0.86], ["La", 0.584, 0.6974, 0.6672], ["O", 0.8579, 0.1644, 0.634]]}, "structure_after_r2scan": {"lattice_angstrom": [[9.228, 5.328, 0.0], [-9.228, 5.328, 0.0], [0.0, 0.0, 45.835]], "sites_fractional": [["Si", 0.0002, 0.4975, 0.5978], ["Si", 0.1602, 0.8272, 0.5972], ["Si", 0.9966, 0.9958, 0.587], ["Si", 0.1627, 0.3287, 0.5976], ["Si", 0.3321, 0.6649, 0.5994], ["Si", 0.3281, 0.1589, 0.5983], ["Si", 0.4942, 0.4925, 0.6004], ["Si", 0.6624, 0.8342, 0.598], ["Si", 0.4936, 0.994, 0.5982], ["Si", 0.6643, 0.3292, 0.6026], ["Si", 0.8257, 0.6707, 0.5982], ["Si", 0.8379, 0.1672, 0.5989], ["C", 0.1659, 0.6643, 0.5841], ["C", 0.3281, 0.9955, 0.584], ["C", 0.165, 0.1633, 0.5833], ["C", 0.3309, 0.4964, 0.5853], ["C", 0.4966, 0.8307, 0.5839], ["C", 0.497, 0.328, 0.5859], ["C", 0.6581, 0.6636, 0.5848], ["C", 0.8308, 0.9982, 0.5833], ["C", 0.6663, 0.1643, 0.5863], ["C", 0.8302, 0.5003, 0.5865], ["C", 0.9955, 0.829, 0.5825], ["C", 0.9988, 0.3314, 0.5835], ["Si", 0.1675, 0.6663, 0.5433], ["Si", 0.3331, 0.9993, 0.5432], ["Si", 0.1677, 0.1672, 0.5417], ["Si", 0.3332, 0.5001, 0.5438], ["Si", 0.4987, 0.832, 0.5433], ["Si", 0.5003, 0.3324, 0.5441], ["Si", 0.6636, 0.6649, 0.5436], ["Si", 0.8316, 0.9997, 0.5418], ["Si", 0.667, 0.1673, 0.5443], ["Si", 0.8317, 0.4993, 0.5443], ["Si", 0.9992, 0.8314, 0.5414], ["Si", 0.9997, 0.3336, 0.543], ["C", 0.1667, 0.5, 0.5293], ["C", 0.3333, 0.8333, 0.5293], ["C", 0.1667, 1.0, 0.5293], ["C", 0.3333, 0.3333, 0.5293], ["C", 0.5, 0.6667, 0.5293], ["C", 0.5, 0.1667, 0.5293], ["C", 0.6667, 0.5, 0.5293], ["C", 0.8333, 0.8333, 0.5293], ["C", 0.6667, 1.0, 0.5293], ["C", 0.8333, 0.3333, 0.5293], ["C", 0.0, 0.6667, 0.5293], ["C", 0.0, 0.1667, 0.5293], ["Si", 0.1667, 0.5, 0.488], ["Si", 0.3333, 0.8333, 0.488], ["Si", 0.1667, 1.0, 0.488], ["Si", 0.3333, 0.3333, 0.488], ["Si", 0.5, 0.6667, 0.488], ["Si", 0.5, 0.1667, 0.488], ["Si", 0.6667, 0.5, 0.488], ["Si", 0.8333, 0.8333, 0.488], ["Si", 0.6667, 1.0, 0.488], ["Si", 0.8333, 0.3333, 0.488], ["Si", 0.0, 0.6667, 0.488], ["Si", 0.0, 0.1667, 0.488], ["C", 0.1667, 0.6667, 0.4743], ["C", 0.3333, 0.0, 0.4743], ["C", 0.1667, 0.1667, 0.4743], ["C", 0.3333, 0.5, 0.4743], ["C", 0.5, 0.8333, 0.4743], ["C", 0.5, 0.3333, 0.4743], ["C", 0.6667, 0.6667, 0.4743], ["C", 0.8333, 0.0, 0.4743], ["C", 0.6667, 0.1667, 0.4743], ["C", 0.8333, 0.5, 0.4743], ["C", 0.0, 0.8333, 0.4743], ["C", 0.0, 0.3333, 0.4743], ["Si", 0.1667, 0.6667, 0.4331], ["Si", 0.3333, 0.0, 0.4331], ["Si", 0.1667, 0.1667, 0.4331], ["Si", 0.3333, 0.5, 0.4331], ["Si", 0.5, 0.8333, 0.4331], ["Si", 0.5, 0.3333, 0.4331], ["Si", 0.6667, 0.6667, 0.4331], ["Si", 0.8333, 0.0, 0.4331], ["Si", 0.6667, 0.1667, 0.4331], ["Si", 0.8333, 0.5, 0.4331], ["Si", 0.0, 0.8333, 0.4331], ["Si", 0.0, 0.3333, 0.4331], ["C", 1.0, 0.5, 0.4195], ["C", 0.1667, 0.8333, 0.4195], ["C", 0.0, 0.0, 0.4195], ["C", 0.1667, 0.3333, 0.4195], ["C", 0.3333, 0.6667, 0.4195], ["C", 0.3333, 0.1667, 0.4195], ["C", 0.5, 0.5, 0.4195], ["C", 0.6667, 0.8333, 0.4195], ["C", 0.5, 1.0, 0.4195], ["C", 0.6667, 0.3333, 0.4195], ["C", 0.8333, 0.6667, 0.4195], ["C", 0.8333, 0.1667, 0.4195], ["Si", 1.0, 0.5, 0.3782], ["Si", 0.1667, 0.8333, 0.3782], ["Si", 0.0, 0.0, 0.3782], ["Si", 0.1667, 0.3333, 0.3782], ["Si", 0.3333, 0.6667, 0.3782], ["Si", 0.3333, 0.1667, 0.3782], ["Si", 0.5, 0.5, 0.3782], ["Si", 0.6667, 0.8333, 0.3782], ["Si", 0.5, 1.0, 0.3782], ["Si", 0.6667, 0.3333, 0.3782], ["Si", 0.8333, 0.6667, 0.3782], ["Si", 0.8333, 0.1667, 0.3782], ["C", 0.1667, 0.6667, 0.3644], ["C", 0.3333, 0.0, 0.3644], ["C", 0.1667, 0.1667, 0.3644], ["C", 0.3333, 0.5, 0.3644], ["C", 0.5, 0.8333, 0.3644], ["C", 0.5, 0.3333, 0.3644], ["C", 0.6667, 0.6667, 0.3644], ["C", 0.8333, 0.0, 0.3644], ["C", 0.6667, 0.1667, 0.3644], ["C", 0.8333, 0.5, 0.3644], ["C", 0.0, 0.8333, 0.3644], ["C", 0.0, 0.3333, 0.3644], ["H", 0.1667, 0.6667, 0.3411], ["H", 0.3333, 0.0, 0.3411], ["H", 0.1667, 0.1667, 0.3411], ["H", 0.3333, 0.5, 0.3411], ["H", 0.5, 0.8333, 0.3411], ["H", 0.5, 0.3333, 0.3411], ["H", 0.6667, 0.6667, 0.3411], ["H", 0.8333, 0.0, 0.3411], ["H", 0.6667, 0.1667, 0.3411], ["H", 0.8333, 0.5, 0.3411], ["H", 0.0, 0.8333, 0.3411], ["H", 0.0, 0.3333, 0.3411], ["Si", 0.0048, 0.497, 0.0085], ["Si", 0.1724, 0.8424, 0.9974], ["Si", 0.0019, 0.0047, 0.9975], ["Si", 0.167, 0.3439, 0.9966], ["Si", 0.3413, 0.669, 0.9989], ["Si", 0.3379, 0.1705, 0.9985], ["Si", 0.5141, 0.5057, 0.9949], ["Si", 0.6714, 0.8379, 0.9974], ["Si", 0.4999, 0.0057, 0.0008], ["Si", 0.6671, 0.3333, 0.0113], ["Si", 0.8426, 0.6679, 0.9989], ["Si", 0.8308, 0.1707, 0.0005], ["C", 0.1701, 0.669, 0.0125], ["C", 0.3348, 0.0042, 0.0141], ["C", 0.1698, 0.1728, 0.0113], ["C", 0.341, 0.5028, 0.0119], ["C", 0.5041, 0.8379, 0.0129], ["C", 0.5028, 0.3374, 0.0137], ["C", 0.6747, 0.6713, 0.0118], ["C", 0.8351, 0.0042, 0.0125], ["C", 0.6667, 0.1672, 0.0162], ["C", 0.8372, 0.5005, 0.0152], ["C", 0.0038, 0.8376, 0.0126], ["C", 0.9998, 0.3303, 0.0155], ["Si", 0.1678, 0.6674, 0.0551], ["Si", 0.3322, 0.0003, 0.0545], ["Si", 0.1671, 0.1676, 0.0532], ["Si", 0.3358, 0.5005, 0.0534], ["Si", 0.5008, 0.8333, 0.0541], ["Si", 0.4984, 0.3337, 0.0555], ["Si", 0.6679, 0.6685, 0.0535], ["Si", 0.8338, 0.0001, 0.0539], ["Si", 0.6659, 0.165, 0.0568], ["Si", 0.8342, 0.501, 0.0571], ["Si", 0.0006, 0.8355, 0.0538], ["Si", 0.0005, 0.3317, 0.056], ["C", 0.1667, 0.5, 0.0685], ["C", 0.3333, 0.8333, 0.0685], ["C", 0.1667, 1.0, 0.0685], ["C", 0.3333, 0.3333, 0.0685], ["C", 0.5, 0.6667, 0.0685], ["C", 0.5, 0.1667, 0.0685], ["C", 0.6667, 0.5, 0.0685], ["C", 0.8333, 0.8333, 0.0685], ["C", 0.6667, 1.0, 0.0685], ["C", 0.8333, 0.3333, 0.0685], ["C", 0.0, 0.6667, 0.0685], ["C", 0.0, 0.1667, 0.0685], ["Si", 0.1667, 0.5, 0.1099], ["Si", 0.3333, 0.8333, 0.1099], ["Si", 0.1667, 1.0, 0.1099], ["Si", 0.3333, 0.3333, 0.1099], ["Si", 0.5, 0.6667, 0.1099], ["Si", 0.5, 0.1667, 0.1099], ["Si", 0.6667, 0.5, 0.1099], ["Si", 0.8333, 0.8333, 0.1099], ["Si", 0.6667, 1.0, 0.1099], ["Si", 0.8333, 0.3333, 0.1099], ["Si", 0.0, 0.6667, 0.1099], ["Si", 0.0, 0.1667, 0.1099], ["C", 0.1667, 0.6667, 0.1236], ["C", 0.3333, 0.0, 0.1236], ["C", 0.1667, 0.1667, 0.1236], ["C", 0.3333, 0.5, 0.1236], ["C", 0.5, 0.8333, 0.1236], ["C", 0.5, 0.3333, 0.1236], ["C", 0.6667, 0.6667, 0.1236], ["C", 0.8333, 0.0, 0.1236], ["C", 0.6667, 0.1667, 0.1236], ["C", 0.8333, 0.5, 0.1236], ["C", 0.0, 0.8333, 0.1236], ["C", 0.0, 0.3333, 0.1236], ["Si", 0.1667, 0.6667, 0.1648], ["Si", 0.3333, 0.0, 0.1648], ["Si", 0.1667, 0.1667, 0.1648], ["Si", 0.3333, 0.5, 0.1648], ["Si", 0.5, 0.8333, 0.1648], ["Si", 0.5, 0.3333, 0.1648], ["Si", 0.6667, 0.6667, 0.1648], ["Si", 0.8333, 0.0, 0.1648], ["Si", 0.6667, 0.1667, 0.1648], ["Si", 0.8333, 0.5, 0.1648], ["Si", 0.0, 0.8333, 0.1648], ["Si", 0.0, 0.3333, 0.1648], ["C", 1.0, 0.5, 0.1784], ["C", 0.1667, 0.8333, 0.1784], ["C", 0.0, 0.0, 0.1784], ["C", 0.1667, 0.3333, 0.1784], ["C", 0.3333, 0.6667, 0.1784], ["C", 0.3333, 0.1667, 0.1784], ["C", 0.5, 0.5, 0.1784], ["C", 0.6667, 0.8333, 0.1784], ["C", 0.5, 1.0, 0.1784], ["C", 0.6667, 0.3333, 0.1784], ["C", 0.8333, 0.6667, 0.1784], ["C", 0.8333, 0.1667, 0.1784], ["Si", 1.0, 0.5, 0.2197], ["Si", 0.1667, 0.8333, 0.2197], ["Si", 0.0, 0.0, 0.2197], ["Si", 0.1667, 0.3333, 0.2197], ["Si", 0.3333, 0.6667, 0.2197], ["Si", 0.3333, 0.1667, 0.2197], ["Si", 0.5, 0.5, 0.2197], ["Si", 0.6667, 0.8333, 0.2197], ["Si", 0.5, 1.0, 0.2197], ["Si", 0.6667, 0.3333, 0.2197], ["Si", 0.8333, 0.6667, 0.2197], ["Si", 0.8333, 0.1667, 0.2197], ["C", 0.1667, 0.6667, 0.2335], ["C", 0.3333, 0.0, 0.2335], ["C", 0.1667, 0.1667, 0.2335], ["C", 0.3333, 0.5, 0.2335], ["C", 0.5, 0.8333, 0.2335], ["C", 0.5, 0.3333, 0.2335], ["C", 0.6667, 0.6667, 0.2335], ["C", 0.8333, 0.0, 0.2335], ["C", 0.6667, 0.1667, 0.2335], ["C", 0.8333, 0.5, 0.2335], ["C", 0.0, 0.8333, 0.2335], ["C", 0.0, 0.3333, 0.2335], ["H", 0.1667, 0.6667, 0.2568], ["H", 0.3333, 0.0, 0.2568], ["H", 0.1667, 0.1667, 0.2568], ["H", 0.3333, 0.5, 0.2568], ["H", 0.5, 0.8333, 0.2568], ["H", 0.5, 0.3333, 0.2568], ["H", 0.6667, 0.6667, 0.2568], ["H", 0.8333, 0.0, 0.2568], ["H", 0.6667, 0.1667, 0.2568], ["H", 0.8333, 0.5, 0.2568], ["H", 0.0, 0.8333, 0.2568], ["H", 0.0, 0.3333, 0.2568], ["La", 0.171, 0.4721, 0.6664], ["O", 0.1188, 0.1303, 0.748], ["O", 0.0104, 0.8522, 0.78], ["La", 0.6079, 0.8135, 0.7962], ["O", 0.559, 0.9408, 0.8413], ["O", 0.5173, 0.037, 0.9662], ["Zr", 0.2695, 0.3269, 0.7234], ["N", 0.607, 0.7339, 0.8892], ["La", 0.7891, 0.9638, 0.8635], ["La", 0.963, 0.1944, 0.9301], ["O", 0.825, 0.7027, 0.6329], ["N", 0.1826, 0.8433, 0.9611], ["O", 0.8508, 0.9737, 0.6947], ["N", 0.1705, 0.2838, 0.8093], ["La", 0.7705, 0.7185, 0.9273], ["O", 0.6705, 0.8414, 0.9615], ["La", 0.4948, 0.1255, 0.8616], ["O", 0.1182, 0.4149, 0.7406], ["Zr", 0.0328, 0.555, 0.7363], ["Zr", 0.0468, 0.8511, 0.867], ["La", 0.2599, 0.8528, 0.7937], ["O", 0.2796, 0.081, 0.7992], ["N", 0.2444, 0.0014, 0.8759], ["O", 0.9361, 0.2034, 0.8768], ["La", 0.8722, 0.5606, 0.6624], ["O", 0.9842, 0.4543, 0.7858], ["N", 0.3322, 0.6574, 0.8034], ["O", 0.5675, 0.1143, 0.9075], ["La", 0.8835, 0.4576, 0.8754], ["La", 0.7621, 0.2379, 0.7953], ["O", 0.3344, 0.6641, 0.6351], ["O", 0.1149, 0.94, 0.6888], ["O", 0.8772, 0.6036, 0.7469], ["La", 0.9068, 0.1435, 0.7313], ["N", 0.4454, 0.3191, 0.7073], ["O", 0.1307, 0.8167, 0.6317], ["O", 0.8586, 0.0534, 0.7836], ["O", 0.4956, 0.8481, 0.6921], ["La", 0.8619, 0.6202, 0.8007], ["O", 0.4757, 0.9824, 0.6331], ["O", 0.7539, 0.6459, 0.6956], ["N", 0.5393, 0.5004, 0.9586], ["O", 0.3452, 0.6772, 0.9635], ["Zr", 0.4715, 0.273, 0.6626], ["O", 0.2883, 0.6899, 0.9063], ["La", 0.2792, 0.8622, 0.6697], ["La", 0.3499, 0.4783, 0.9301], ["O", 0.9939, 0.9773, 0.8367], ["O", 0.8813, 0.3903, 0.9217], ["La", 0.6682, 0.0752, 0.6668], ["O", 0.8094, 0.1906, 0.9665], ["Zr", 0.5676, 0.5381, 0.8654], ["La", 0.9596, 0.8445, 0.7255], ["O", 0.9962, 0.006, 0.9618], ["La", 0.6245, 0.5186, 0.7371], ["La", 0.4367, 0.3346, 0.801], ["Zr", 0.0644, 0.0642, 0.7932], ["O", 0.1573, 0.3033, 0.6323], ["O", 0.4436, 0.3132, 0.8516], ["O", 0.7274, 0.3174, 0.8376], ["O", 0.3709, 0.5356, 0.7008], ["N", 0.0713, 0.6023, 0.6939], ["O", 0.3681, 0.4486, 0.761], ["O", 0.3496, 0.4846, 0.8714], ["O", 0.3074, 0.1485, 0.6343], ["O", 0.9889, 0.6959, 0.9], ["La", 0.0943, 0.6227, 0.94], ["O", 0.4651, 0.1012, 0.6832], ["N", 0.6529, 0.6219, 0.8249], ["O", 0.6734, 0.8612, 0.633], ["O", 0.3617, 0.1836, 0.9635], ["O", 0.2015, 0.7432, 0.7485], ["O", 0.4921, 0.4806, 0.6365], ["La", 0.5128, 0.1374, 0.7347], ["O", 0.7414, 0.2047, 0.7162], ["N", 0.1394, 0.3739, 0.9615], ["O", 0.6348, 0.7405, 0.7511], ["La", 0.4144, 0.7219, 0.7341], ["O", 0.5016, 0.9532, 0.7689], ["Zr", 0.1896, 0.4554, 0.7868], ["La", 0.1825, 0.2269, 0.8626], ["La", 0.0312, 0.06, 0.6585], ["O", 0.0402, 0.6981, 0.8372], ["O", 0.8623, 0.635, 0.965], ["La", 0.4979, 0.8751, 0.9321], ["O", 0.0071, 0.4905, 0.6329], ["O", 0.9412, 0.9286, 0.8969], ["O", 0.6783, 0.4772, 0.8945], ["O", 0.1063, 0.2471, 0.6926], ["O", 0.1979, 0.2406, 0.913], ["N", 0.6197, 0.3239, 0.7711], ["La", 0.6404, 0.2935, 0.9409], ["La", 0.1911, 0.0224, 0.9301], ["N", 0.6597, 0.3258, 0.6407], ["La", 0.3676, 0.6995, 0.8595], ["La", 0.5919, 0.6927, 0.6685], ["O", 0.8583, 0.1585, 0.6338]]}, "definitions": "The barrier for holes is the channel's valence edge less the insulator's, and that for electrons is the insulator's conduction edge less the channel's. By our own rule, the glass's valence edge passes over one filled level for every 20 anions, which in oxides usually puts it 0.2 to 0.7 eV under the highest, and with nitrogen can put it further. Its conduction edge passes over up to as many empty levels that are spread over fewer than ten atoms.", "notes_on_the_results": {"caveats": ["Half or more of this design's stacks partly crystallised, so its mean barriers aren't those of a wholly amorphous insulator."]}, "run_times": ["r²SCAN and HSE06 on the channel's crystal (8 atoms): 8 s on 16 vCPUs (Intel Xeon).", "melt, quench and vibrations of the glass with PET-MAD, 6 runs (98 atoms): 1,315 to 2,232 s each on 4 vCPUs (AMD EPYC).", "r²SCAN relaxation of the glass in the DFT code, 6 runs (98 atoms): 118 to 573 s each on 16 vCPUs (AMD EPYC, Intel Xeon).", "levels of the glass in the DFT code, once with HSE06 and twice with dielectric-dependent PBE0, 6 runs (98 atoms): 279 to 689 s each on 16 vCPUs (AMD EPYC).", "melt and quench of the insulator on the channel with PET-MAD, 10 runs (265 atoms): 795 to 1,283 s each on 16 vCPUs (AMD EPYC, Intel Xeon).", "r²SCAN relaxation of the stack in the DFT code, 10 runs (361 atoms): 235 to 1,020 s each on 16 vCPUs (AMD EPYC, Intel Xeon)."]}